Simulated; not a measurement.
{"formula": "Tb2FeGa8", "space_group": "P4/mmm", "property": "surface energy and work function", "of": {"face": "(1 0 1)", "termination": "half a plane of Ga, with Ga at 0.46 Å and Tb at 0.76 Å beneath it as cut"}, "method": {"name": "r²SCAN on a slab", "program": "our DFT code", "known_error": "In our r²SCAN tests on four faces of Fe and Ni, work functions were 0.25 to 1.0 eV too low, and Fe's mean surface energy matched measurement; other magnets' are untested."}, "notes": ["The slab was started in the crystal's magnetic order, and no other was tried at the face.", "The surface stress is rough: in our test on one face of a metal, it went from 0.8 to 1.9 N/m with the mesh and the thickness.", "The moments are sizes, for each element's outermost atoms, however deep those lie. Each is within a sphere whose radius is about 0.4 of its atom's shortest bond, so a change in that bond at the face changes the value by that alone.", "The cut leaves half of one plane on each side, and a face that ends in a whole plane can have very different values.", "The cut breaks 21.9 Ga–Ga (2.60 to 3.02 Å), 19.9 Tb–Ga (2.98 to 3.01 Å) and 4.0 Fe–Ga (2.48 Å) bonds per nm², for the two new faces together.", "The slab is bare and stoichiometric. A learned potential (PET-OMat) chose its cut and starting positions, from which r²SCAN relaxed it, with its middle held. A reconstruction may have been missed, and no other thickness was tried.", "The remaining notes are on the crystal's structure and ground state.", "Tb is calculated as trivalent, with its 4f electrons held in the core, so their moment and levels are left out. Its PAW file is pslibrary's, regenerated with an added f projector that was set by agreement with VASP.", "r²SCAN puts the magnetic metals Cr, Fe and Co too low in energy beside many of their compounds, so one that has been made can seem unstable, most of all where that element is among its competing phases.", "r²SCAN can give a metal moments that are too large, or that the real one lacks, and can choose the wrong order."], "values": {"surface_energy_J_per_m2": 1.21, "work_function_eV": 3.79, "tensile_surface_stress_averaged_over_directions_N_per_m": 1.3, "outer_atoms_move_out_from_slab_middle_A": {"Ga": -0.18}, "moment_within_spheres_of_topmost_atoms_μB": {"Fe": 2.36}, "their_moment_within_spheres_in_the_crystal_μB": {"Fe": 2.05}}, "structure": {"cell": {"a": 4.221, "c": 11.127}, "sites": [["Tb", "2g", 0, 0, 0.3075], ["Fe", "1a", 0, 0, 0], ["Ga", "2e", 0, 0.5, 0.5], ["Ga", "2h", 0.5, 0.5, 0.3059], ["Ga", "4i", 0, 0.5, 0.1169]], "relaxed_in": "r²SCAN", "starting_structure": "a calculated one from the Materials Project", "slab": {"atoms": 66, "thickness_A": 11.8, "surface_cell": {"a": 8.44, "b": 11.9, "gamma": 90.0}}}, "ground_state": {"method": "r²SCAN", "program": "our DFT code", "energy_above_hull_meV_per_atom": 20, "magnetic_order_without_4f_moments": "antiferromagnetic"}, "notes_on_the_results": {"notes": ["Relaxing forms new Ga–Ga bonds of 2.63 Å in place of severed ones.", "Another cut of this face gives 1.28 J/m², as the mean of its two sides."]}, "run_times": {"this_property": ["The learned potential PET-OMat, first guess at the structure, which DFT may not use (22 atoms): 10 s on 4 vCPUs (AMD EPYC).", "The learned potential PET-OMat, screening and relaxations of candidate slabs, 3 runs (at most 96 atoms): from 90 s (1 face) to 4.8 min (9 faces) on 16 vCPUs (AMD EPYC), summing to 8.2 min.", "Our DFT code, r²SCAN relaxation in a fixed cell, 4 runs (spin-polarised, cell with vacuum): from 33 s (22 atoms, 49 k-points, 5 steps) to 17 min (66 atoms, 20 k-points, 7 steps) on 16 vCPUs (AMD EPYC), summing to 36 min.", "Our DFT code, r²SCAN single point, 7 runs (spin-polarised): from 37 s (22 atoms, 100 k-points, cell with vacuum) to 13 min (66 atoms, 35 k-points, cell with vacuum) on 16 vCPUs (AMD EPYC), summing to 31 min.", "Together these used 20 vCPU-hours.", "These runs were for 4 cuts of its faces together."]}}